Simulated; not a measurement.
{"formula": "Ba2LaF8", "space_group": "Immm", "property": "band gap", "method": {"name": "HSE06, without phonons or spin–orbit coupling", "program": "dft", "known_error": "We have no test on such magnets, and in our tests on 44 magnetic insulators of 3d metals HSE06 missed the measured gap by 0.7 eV on average."}, "notes": ["The least direct gap is taken within one spin.", "Coordinates of k are in the reciprocal axes of the conventional cell.", "The remaining notes are on the crystal's structure and ground state.", "Without a U, r²SCAN can turn an insulating oxide or halide with moments into a metal.", "r²SCAN can give a metal moments that are too large, or that the real one lacks, and can choose the wrong order."], "caution": "The crystal's structure or ground state is in some doubt; see the notes after the results.", "structure": {"cell": {"a": 4.425, "b": 5.963, "c": 12.85}, "sites": [["Ba", "4i", 0, 0, 0.3222], ["La", "2a", 0, 0, 0], ["F", "4h", 0, 0.2744, 0.5], ["F", "4j", 0.5, 0, 0.1824], ["F", "8l", 0, 0.2586, 0.1396]], "relaxed_in": "r²SCAN", "starting_structure": "a calculated one from the Alexandria database"}, "values": {"band_gap_eV": 0.29, "gap_type": "indirect", "valence_top_at": "Γ", "conduction_bottom_at": "zone-boundary point k = (0.5, 0.5, 0)", "least_direct_gap_eV": 0.38, "least_direct_gap_at": "zone-boundary point k = (0.5, 0.5, 0)", "sizes_of_the_largest_moments_within_atomic_spheres_μB": {"F": 0.39}}, "ground_state": {"method": "r²SCAN", "program": "dft", "energy_above_hull_meV_per_atom": 59, "band_gap_eV": 0.0, "magnetic_order": "ferromagnetic", "kind_of_order_is_decided_in_this_method": false}, "notes_on_the_results": {"notes": ["Both edges belong to the minority spin.", "The remaining notes are on the crystal's structure and ground state.", "The crystal's relaxation began in space group C2/m with 11 atoms in the primitive cell, and ended within 0.03 Å of the higher symmetry of space group Immm.", "The magnetic order is undecided, since the lowest states are too close to rank with confidence.", "The ground state's Fermi level lies about 0.2 eV below a gap of about 6.6 eV, with 1 hole between them for every 11 atoms."]}, "run_times": {"this_property": ["HSE06 single point with band energies, 2 runs (11 atoms, 100 k-points, spin-polarised): 58 s (bands at 8 k-points) and 64 s (bands at 9 k-points) on 16 vCPUs (AMD EPYC)."]}}